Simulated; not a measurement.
{"formula": "Ca3N2", "space_group": "C2/m", "property": "elastic stiffness", "method": {"name": "r²SCAN, from the stresses under strains of about 1% with the atoms relaxed, at 0 K", "program": "dft", "known_error": "In our tests of r²SCAN on semiconductors and insulators without moments, the bulk modulus was typically 6% from the measured one (167 crystals), and the shear modulus 4%, mostly too high (57)."}, "notes": ["The constants are the independent ones, in Voigt's notation, with x along a and y in the plane of a and b.", "The first three moduli are a polycrystal's, as Hill's means of Reuss's and Voigt's bounds, and they give the sound speeds and the Debye temperature. The hydrostatic bulk modulus is a single crystal's, in the limit of zero pressure. The minimum conductivity is Cahill's estimate of what vibrations alone would carry in the same solid fully disordered, at high temperature, and isn't the crystal's.", "An elastically stable crystal can still have unstable vibrations.", "The remaining notes are on the crystal's structure and ground state.", "A real form can lie above another if it is made at high pressure or temperature. DFT can also misrank two forms, as r²SCAN puts rutile above anatase, and hcp Co above bcc.", "The gap in r²SCAN is typically 20 to 30% too narrow, by our tests."], "caution": "The crystal's structure or ground state is in some doubt; see the notes after the results.", "structure": {"cell": {"a": 14.872, "b": 3.777, "c": 9.299, "beta": 100.51}, "sites": [["Ca", "2a", 0, 0, 0], ["Ca", "4i", 0.0302, 0, 0.6597], ["Ca", "4i", 0.2904, 0, 0.3791], ["Ca", "4i", 0.3278, 0, 0.0346], ["Ca", "4i", 0.3732, 0, 0.7216], ["N", "4i", 0.141, 0, 0.4881], ["N", "4i", 0.1825, 0, 0.1305], ["N", "4i", 0.4692, 0, 0.1885]], "relaxed_in": "r²SCAN", "starting_structure": "a calculated one from the Materials Project"}, "values": {"bulk_modulus_GPa": 75.0, "shear_modulus_GPa": 35.0, "young_modulus_GPa": 90.8, "poisson_ratio": 0.3, "elastically_stable": true, "elastic_constants_GPa": {"C11": 101, "C12": 65.1, "C13": 48.0, "C22": 140, "C23": 33.5, "C33": 145, "C44": 19.2, "C55": 31.4, "C66": 63.8, "C15": 3.0, "C25": 8.2, "C35": -3.9, "C46": 2.2}, "density_g_per_cm3": 2.88, "hydrostatic_bulk_modulus_GPa": 74.7, "bulk_modulus_bounds_GPa": [74.7, 75.4], "shear_modulus_bounds_GPa": [31.1, 38.8], "universal_anisotropy_index": 1.3, "bulk_over_shear_modulus": 2.15, "young_moduli_along_x_y_z_GPa": [62.8, 96.5, 121], "linear_compressibilities_along_x_y_z_per_TPa": [5.65, 3.57, 4.17], "longitudinal_sound_speed_km_per_s": 6.5, "transverse_sound_speed_km_per_s": 3.49, "mean_sound_speed_km_per_s": 3.89, "debye_temperature_K": 450, "minimum_lattice_thermal_conductivity_W_per_m_K": 1.1}, "measured": ["Measured on Ca3N2 (β, pseudohexagonal): density 2.67 g/cm³ (theoretical density).", "Measured on Ca3N2 (Ia-3): density 2.63 g/cm³ (given as specific gravity).", "Measured on Ca3N2 (Ia-3): density 2.62 g/cm³."], "ground_state": {"method": "r²SCAN", "program": "dft", "energy_above_hull_meV_per_atom": 39, "magnetic_order": "none"}, "notes_on_the_results": {"notes": ["The remaining notes are on the crystal's structure and ground state.", "The crystal lies 39 meV per atom above another structure of this formula, one from the Materials Project in space group Ia-3."]}, "run_times": {"this_property": ["r²SCAN relaxation in a fixed cell for the elastic constants, 9 runs (15 atoms, 80 k-points): from 6 s to 17 s (both of those: 4 steps) on 16 vCPUs (AMD EPYC), summing to 1.8 min."]}}